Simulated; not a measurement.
{"formula": "LaPdZn", "space_group": "P6_3/mmc", "property": "relaxed structure and formation energy", "method": {"name": "r²SCAN", "program": "dft", "known_error": "On alloys and other crystals with few anions or none in our tests, it missed measured formation enthalpies by 0.05 eV per atom and volumes by 1.5% on average. Its competing phases and elements may have used any of our builds. Put on one zero, their energies agreed within 0.13 meV per atom in nine of ten, but about one magnetic run in fifty ended in another state."}, "notes": ["A learned potential took the relaxation's first steps, and DFT finished it. No distortion of lower symmetry was looked for, except any that an order of spins or orbitals brings, so the crystal may be unstable against one.", "The hull is built from a list of measured and predicted phases of these elements, in the same method. Most of those were relaxed by a learned potential and then loosely by DFT, which in a few left the potential's cell as it was.", "In our tests the cohesive energies of 22 transition metals missed by 0.4 eV per atom on average, and a compound carries its elements' errors in proportion.", "The states at the Fermi level are averaged over about 0.1 eV.", "The formation energy is relative to double hcp La, fcc Pd (ferromagnetic in r²SCAN, unlike the real metal; the moments lower that metal by about 10 meV per Pd atom) and hcp Zn."], "values": {"formation_energy_eV_per_atom": -0.708, "energy_above_hull_meV_per_atom": 15, "cohesive_energy_eV_per_atom": 3.88, "band_gap_eV": 0.0, "states_at_fermi_level_per_eV_per_atom": 0.61, "unenhanced_sommerfeld_coefficient_mJ_per_K2_per_mol_of_atoms": 1.44, "density_g_per_cm3": 7.64, "volume_Å3_per_atom": 22.52, "magnetic_order": "none", "dimensions_of_bonding": 3, "is_polar": false, "nearest_neighbours_Å": {"Pd–Zn": 2.58, "La–Pd": 3.24}, "neighbours": {"La": "6 Pd at 3.24 Å, 6 Zn at 3.24 Å and 2 La at 3.90 Å", "Pd": "3 Zn at 2.58 Å and 6 La at 3.24 Å", "Zn": "3 Pd at 2.58 Å and 6 La at 3.24 Å"}, "lowest_mixture_of_other_formulas": [{"formula": "La3Pd4Zn4", "space_group": "Immm", "share_of_atoms": 0.611, "formation_energy_eV_per_atom": -0.721, "structure_is_from": "the Materials Project"}, {"formula": "LaPd", "space_group": "Cmcm", "share_of_atoms": 0.222, "formation_energy_eV_per_atom": -0.844, "structure_is_from": "the Materials Project"}, {"formula": "LaZn2", "space_group": "Imma", "share_of_atoms": 0.167, "formation_energy_eV_per_atom": -0.4, "structure_is_from": "the Materials Project"}], "energy_above_that_mixture_meV_per_atom": -13}, "structure": {"cell": {"a": 4.473, "c": 7.799}, "sites": [["La", "2a", 0, 0, 0], ["Pd", "2c", "1/3", "2/3", 0.25], ["Zn", "2d", "1/3", "2/3", 0.75]], "relaxed_in": "r²SCAN", "before_relaxation": {"source": "a calculated one from the Open Quantum Materials Database", "space_group": "P6_3/mmc", "cell": {"a": 4.523, "c": 7.689}, "sites": [["La", "2a", 0, 0, 0], ["Pd", "2c", "1/3", "2/3", 0.25], ["Zn", "2d", "1/3", "2/3", 0.75]]}}, "notes_on_the_results": {"notes": ["The crystal lies 15 meV per atom above another structure of this formula, one from the Materials Project in space group Pnma. That structure has a formation energy of −0.723 eV per atom and 21.6 Å³ per atom, and is listed with 12 atoms in its primitive cell. On its own mesh of k-points, that structure's gap is zero in r²SCAN. The Materials Project or the COD lists a sample in that space group.", "No lower state came from starting with parallel or opposed spins."]}, "run_times": {"relaxation_and_ground_state": ["The learned potential PET-MAD, first guess at the structure, which DFT may not use (6 atoms): 12 s on 4 vCPUs (AMD EPYC).", "r²SCAN single point, 9 runs: from 4 s (6 atoms, 320 k-points, light settings) to 40 s (12 atoms, 192 k-points, spin-polarised, light settings) on 4 vCPUs, summing to 2.0 min.", "r²SCAN single point, 2 runs (12 atoms, 160 k-points, spin-polarised, light settings): 15 to 19 s each on 16 vCPUs (Intel Xeon).", "r²SCAN relaxation (6 atoms, 405 k-points, 4 steps): 17 s on 4 vCPUs (Intel Xeon).", "r²SCAN single point with band energies (6 atoms, 405 k-points, bands at 155 k-points): 25 s on 4 vCPUs (Intel Xeon).", "Together these used 21 vCPU-minutes."]}}